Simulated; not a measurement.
{"formula": "YSc3O6", "space_group": "Ia-3", "property": "point defect", "of": {"defect": "Tm on Y's site"}, "method": {"name": "HSE06 supercell at one k-point, with the atoms relaxed from where r²SCAN left them after a search in PBEsol, and corrected for its size, with r²SCAN's changes of energy in a larger supercell of 160 atoms, with the 4f electrons of Tm held in the core, as many as Tm³⁺ has", "program": "VASP 6.6.1, with our DFT code for the band gap and the permittivities, and pydefect 0.10.1 for the correction", "known_error": "This sort of defect wasn't checked systematically, but donors' levels deeper than 0.1 eV were 0.3 eV from measured ones on average, and anion vacancies' 0.5 eV; any level at which the 4f shell of Tm gains or loses an electron is missing, and so is any charge that needs one; those tests had no larger supercell and no relaxation in the hybrid."}, "notes": ["An electron that might trap itself beside it wasn't sought.", "The remaining notes are on the crystal's structure and ground state.", "The gap in r²SCAN is typically 20 to 30% too narrow, by our tests."], "caution": "Some of these results are doubtful; see the notes after them.", "values": {"stable_charges": null, "transition_levels": null}, "structure": {"cell": {"a": 10.032}, "sites": [["Y", "8a", 0, 0, 0], ["Sc", "24d", 0.2804, 0, 0.25], ["O", "48e", 0.1022, 0.1484, 0.6318]], "relaxed_in": "r²SCAN", "starting_structure": "an ordered model of a disordered alloy, made by putting other elements into a structure from the Materials Project or the Crystallography Open Database and relaxing it with the learned potential PET-OMat"}, "ground_state": {"method": "r²SCAN", "program": "our DFT code", "energy_above_hull_meV_per_atom": 33, "magnetic_order": "none"}, "notes_on_the_results": {"notes": ["Charges from +2 to −2 were calculated, in a supercell of 80 atoms whose images lie 10.0 Å apart. There, at one mean-value k-point, away from Γ, VASP relaxed 20 defect structures with PBEsol, and then, with r²SCAN, the best at each charge that the defect held. A relaxation stops, often at its first step in the second functional, once it is predicted to gain under 4 meV more in the first or 8 meV in the second, and that gain is counted. One that runs out of steps may have up to 50 meV left. The size correction (after Kumagai and Oba) uses a static permittivity of 17.1.", "VASP then relaxed the perfect cell and three of the defect's structures in HSE06, on the same lattice. The perfect cell's atoms moved by up to 0.01 Å, which gained 0.01 eV, and the defect's structures were given the same moves beforehand. The valence-band top is the perfect cell's highest level, moved by r²SCAN's step from its k-point to the true top. The gap of 5.43 eV is HSE06's by our DFT code on r²SCAN's structure, plus the 0.02 eV by which relaxing widened it at the cell's k-point.", "With r²SCAN, VASP also relaxed the states that are stable or nearly so in a larger supercell, of 160 atoms whose images lie 14.2 Å apart, and corrected them likewise. That changed their energies by 0.00 eV at +1 and 0.00 eV at 0. HSE06 wasn't run in that cell, and its energies at those charges are given the same changes.", "Its levels in HSE06 aren't settled, since the study in r²SCAN, with self-interaction taken out, traps a hole on it, and the hybrid binds it less than that study does, and by under 0.6 eV if at all, starting from a structure from that study.", "Counting from the valence-band top, the study from r²SCAN's energies, in HSE06's gap of 5.41 eV on r²SCAN's structure, has (+1/0) at 0.48 eV. That study's energy at a charge of +1 isn't plain r²SCAN's, whose self-interaction tends to spread a carrier. The trapped hole's energy is taken from its orbital, as calculated in the same structure without that carrier. Not all of that study's levels are settled.", "These further numbers aren't settled. By HSE06's own states, at +2, +1 and 0, (+2/+1) lies 0.08 eV above the valence-band top, and (+1/0) lies 0.24 eV above the valence-band top."]}, "run_times": {"this_property": ["Our DFT code, r²SCAN single point (40 atoms, 3×3×3 k-mesh): 6 s on 16 vCPUs (AMD EPYC).", "Our DFT code, HSE06 single point with band energies (40 atoms, 3×3×3 k-mesh, bands at 4 k-points): 2.9 min on 16 vCPUs (AMD EPYC).", "Our DFT code, r²SCAN single point with band energies (40 atoms, 32 k-points, bands at 4 k-points): 40 s on 4 vCPUs (Intel Xeon Platinum 8259CL).", "Our DFT code, r²SCAN DFPT Γ-point phonons, permittivity and Born charges with their ground state (40 atoms, 3×3×3 k-mesh, further k-points of its own for the field's response): 1.7 min on 16 vCPUs (AMD EPYC).", "pydefect, finite-size charge corrections, 24 runs: 2 to 3 s each on 4 vCPUs (AMD EPYC), summing to 70 s.", "Its runs, timed or not, include those on the perfect crystal, and the semilocal search for the defect's structures."]}}